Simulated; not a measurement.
{"formula": "MgPd2In6", "space_group": "C2/m", "property": "plasma frequency and Fermi velocity", "method": {"name": "r²SCAN", "program": "The DFT code and BoltzTraP2 26.3.1", "known_error": "In our tests on 28 metals, its plasma frequencies missed the measured ones by 13% in the median and were mostly too high, most of all in the magnets Fe and FeSn, at 1.7 and 2.6 times the measured."}, "notes": ["BoltzTraP2 interpolated the bands from 850 irreducible k-points. The sums over the Fermi surface are at 300 K, without spin–orbit coupling. The plasma frequency is Drude's, unscreened. All electrons are taken to have one mean free path λ, which isn't calculated. Correlations that make electrons heavier are left out."], "values": {"plasma_frequency_eV": 5.72, "rms_fermi_velocity_1e5_m_per_s": 8.62, "resistivity_times_mean_free_path_1e-16_ohm_m2": 13.9, "lowest_plasma_frequency_eV": 4.96, "highest_plasma_frequency_eV": 6.88, "resistivity_times_mean_free_path_along_best_axis_1e-16_ohm_m2": 10.2, "resistivity_times_mean_free_path_along_worst_axis_1e-16_ohm_m2": 18.5}, "structure": {"cell": {"a": 13.438, "b": 4.286, "c": 8.864, "beta": 128.76}, "sites": [["Mg", "2a", 0, 0, 0], ["Pd", "4i", 0.4253, 0, 0.7728], ["In", "4i", 0.0131, 0, 0.6736], ["In", "4i", 0.2643, 0, 0.3801], ["In", "4i", 0.3069, 0, 0.9483]], "relaxed_in": "r²SCAN", "starting_structure": "a calculated one from the Alexandria database"}, "ground_state": {"method": "r²SCAN", "program": "dft", "energy_above_hull_meV_per_atom": 25, "magnetic_order": "none"}, "notes_on_the_results": {"notes": ["The plasma frequency is 6.88 eV along b, 5.14 at 9° from [10−1] and 4.96 at 20° from [101], with a root mean square of 5.72. On their own k-mesh, these sums have 0.37 states per eV and atom at the Fermi level.", "The resistivity times λ is 10.2 × 10⁻¹⁶ Ω m² along b, 15.9 at 15° from c and 18.5 at 15° from the normal to the bc plane, with a harmonic mean of 13.9."]}, "run_times": {"this_property": ["r²SCAN single point with band energies, 5 runs (9 atoms, 240 k-points): from 12 s (bands at 119 k-points) to 31 s (bands at 320 k-points) on 16 vCPUs (AMD EPYC), summing to 1.7 min.", "BoltzTraP2, band interpolation and Boltzmann transport, 3 runs (9 atoms): from 7 s (5 bands, 119 irreducible k-points) to 11 s (6 bands, 850 irreducible k-points) on 4 vCPUs (AMD EPYC), summing to 26 s.", "Together these used 29 vCPU-minutes."]}}